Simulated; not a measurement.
{"series": "Core levels after adsorption of HCOOH on hydroxylated amorphous oxides", "what_changes": "the oxide", "about": "These values are gathered from the members' own records, and the series may have further members that aren't given here. A pair of members is compared in the methods that have both. The methods disagree on it if two put it in opposite orders, each by more than any stated margin, and it's otherwise too close to tell if one is within that margin. Signs are counted likewise. A percentage is null where the mean size is within the margin. Agreement between methods doesn't show that they're right.", "quantities": [{"quantity": "O 1s binding energy from the clean face's vacuum level, in eV", "methods_and_checks": ["Plane-wave PAW DFT in VASP 6.6.1, as the difference of total energies with and without a core hole, corrected on a surface for the hole's periodic images. Each functional takes the same structure, which r²SCAN+rVV10 in our DFT code relaxed, mostly from a learned potential's proposal. Each element's binding energies are tied to one measured line, so the functionals' agreement on their size shows little, and it's their changes between members that test them. The runs have a frozen core, and on our test molecules r²SCAN's 2p shifts of Al, Si, P and S were on average 6 to 7% larger than all-electron PySCF's, by up to 0.6 eV, and some metals' were off by as large a share or more. A small shift whose initial- and final-state parts nearly cancel can be off by a larger one. A member with unlike atoms of an element gives the sort that its note names. Unless the quantity names an element, that atom can be of another element from one member to the next, as the one that binds comes first. Outside metals each face has its own zero, its vacuum level, so a change of binding energy between faces includes that of their potentials, and spectra wouldn't show it as it stands. Members can differ in their site and coverage, and their own records have the known errors."], "members": [{"member": "amorphous Al₂O₃ with 7.2 OH per nm²", "note": "1s of O in HCOOH, bonded to C, and to Al of the surface", "r²SCAN": 538.88, "HSE06": 538.88, "PBEsol": 538.85}, {"member": "amorphous SiO₂ with 4.1 OH per nm²", "note": "1s of O in HCOOH (which has no bond to the surface), bonded to H and C; its sort is unchecked against measurements", "r²SCAN": 540.07, "HSE06": 540.07, "PBEsol": 540.01}, {"member": "amorphous InGaZnO₄ with 6.9 OH per nm²", "note": "1s of O in HCOOH, bonded to C, and to Ga of the surface; its sort is unchecked against measurements", "r²SCAN": 537.34, "HSE06": 537.39, "PBEsol": 537.25}, {"member": "amorphous HfO₂ with 6.7 OH per nm²", "note": "1s of O in HCOOH, bonded to C, and to Hf of the surface; its own record has a doubt; its sort is unchecked against measurements. Its energy was slow to settle, probably as electrons drifted into a level that the hole pulls down, so every functional's value may include some or all of that transfer.", "r²SCAN": 537.6, "HSE06": 537.62, "PBEsol": 537.57}]}, {"quantity": "shift from free HCOOH's O bonded to C, in eV", "methods_and_checks": ["Plane-wave PAW DFT in VASP 6.6.1, as the difference of total energies with and without a core hole, corrected on a surface for the hole's periodic images. Each functional takes the same structure, which r²SCAN+rVV10 in our DFT code relaxed, mostly from a learned potential's proposal. Each element's binding energies are tied to one measured line, so the functionals' agreement on their size shows little, and it's their changes between members that test them. The runs have a frozen core, and on our test molecules r²SCAN's 2p shifts of Al, Si, P and S were on average 6 to 7% larger than all-electron PySCF's, by up to 0.6 eV, and some metals' were off by as large a share or more. A small shift whose initial- and final-state parts nearly cancel can be off by a larger one. A member with unlike atoms of an element gives the sort that its note names. Unless the quantity names an element, that atom can be of another element from one member to the next, as the one that binds comes first. Outside metals each face has its own zero, its vacuum level, so a change of binding energy between faces includes that of their potentials, and spectra wouldn't show it as it stands. Members can differ in their site and coverage, and their own records have the known errors."], "members": [{"member": "amorphous Al₂O₃ with 7.2 OH per nm²", "note": "1s of O in HCOOH, bonded to C, and to Al of the surface; counted from free HCOOH's O bonded to C", "r²SCAN": 0.0, "HSE06": 0.01, "PBEsol": -0.11}, {"member": "amorphous SiO₂ with 4.1 OH per nm²", "note": "1s of O in HCOOH (which has no bond to the surface), bonded to C; counted from free HCOOH's O bonded to C; its sort is unchecked against measurements", "r²SCAN": -0.07, "HSE06": -0.09, "PBEsol": -0.13}, {"member": "amorphous InGaZnO₄ with 6.9 OH per nm²", "note": "1s of O in HCOOH, bonded to C, and to Ga of the surface; counted from free HCOOH's O bonded to C; its sort is unchecked against measurements", "r²SCAN": -1.54, "HSE06": -1.49, "PBEsol": -1.71}, {"member": "amorphous HfO₂ with 6.7 OH per nm²", "note": "1s of O in HCOOH, bonded to C, and to Hf of the surface; counted from free HCOOH's O bonded to C; its own record has a doubt; its sort is unchecked against measurements. Its energy was slow to settle, probably as electrons drifted into a level that the hole pulls down, so every functional's value may include some or all of that transfer.", "r²SCAN": -1.28, "HSE06": -1.26, "PBEsol": -1.39}], "agreement": {"margin": 0.1, "all methods": {"on_each_member's_sign": {"agree": 2, "disagree": 0, "too_close_to_tell": 2}, "on_each_pair's_order": {"agree": 5, "disagree": 0, "too_close_to_tell": 1}}, "HSE06 against r²SCAN": {"on_each_member's_sign": {"agree": 2, "disagree": 0, "too_close_to_tell": 2}, "on_each_pair's_order": {"agree": 5, "disagree": 0, "too_close_to_tell": 1}, "mean_difference": 0.015, "mean_absolute_difference_as_percent_of_the_mean_size": 3.5, "mean_absolute_difference_in_changes_between_members_as_percent_of_their_mean_size": 3.8}, "PBEsol against r²SCAN": {"on_each_member's_sign": {"agree": 2, "disagree": 0, "too_close_to_tell": 2}, "on_each_pair's_order": {"agree": 5, "disagree": 0, "too_close_to_tell": 1}, "mean_difference": -0.112, "mean_absolute_difference_as_percent_of_the_mean_size": 15.6, "mean_absolute_difference_in_changes_between_members_as_percent_of_their_mean_size": 5.7}}}, {"quantity": "C 1s binding energy from the clean face's vacuum level, in eV", "methods_and_checks": ["Plane-wave PAW DFT in VASP 6.6.1, as the difference of total energies with and without a core hole, corrected on a surface for the hole's periodic images. Each functional takes the same structure, which r²SCAN+rVV10 in our DFT code relaxed, mostly from a learned potential's proposal. Each element's binding energies are tied to one measured line, so the functionals' agreement on their size shows little, and it's their changes between members that test them. The runs have a frozen core, and on our test molecules r²SCAN's 2p shifts of Al, Si, P and S were on average 6 to 7% larger than all-electron PySCF's, by up to 0.6 eV, and some metals' were off by as large a share or more. A small shift whose initial- and final-state parts nearly cancel can be off by a larger one. A member with unlike atoms of an element gives the sort that its note names. Unless the quantity names an element, that atom can be of another element from one member to the next, as the one that binds comes first. Outside metals each face has its own zero, its vacuum level, so a change of binding energy between faces includes that of their potentials, and spectra wouldn't show it as it stands. Members can differ in their site and coverage, and their own records have the known errors."], "members": [{"member": "amorphous Al₂O₃ with 7.2 OH per nm²", "note": "1s of C in HCOOH, bonded to H and 2 O; its own record has a doubt. Its energy was slow to settle, probably as electrons drifted into a level that the hole pulls down, so every functional's value may include some or all of that transfer. Its values, but for PBEsol's, are from a second start, which stops sooner, with less transfer of electrons, and where a transfer is real the first may be the better.", "HSE06": 295.37, "PBEsol": 294.77}, {"member": "amorphous SiO₂ with 4.1 OH per nm²", "note": "1s of C in HCOOH (which has no bond to the surface), bonded to H and 2 O; its own record has a doubt; its sort is unchecked against measurements. Its energy was slow to settle, probably as electrons drifted into a level that the hole pulls down, so every functional's value may include some or all of that transfer.", "r²SCAN": 295.55, "HSE06": 295.8, "PBEsol": 295.33}, {"member": "amorphous InGaZnO₄ with 6.9 OH per nm²", "note": "1s of C in HCOOH, bonded to H and 2 O; its own record has a doubt; its sort is unchecked against measurements. Its energy was slow to settle, probably as electrons drifted into a level that the hole pulls down, so every functional's value may include some or all of that transfer. Its values, but for PBEsol's, are from a second start, which stops sooner, with less transfer of electrons, and where a transfer is real the first may be the better.", "HSE06": 294.43, "PBEsol": 293.69}, {"member": "amorphous HfO₂ with 6.7 OH per nm²", "note": "1s of C in HCOOH, bonded to H and 2 O; its own record has a doubt; its sort is unchecked against measurements. Its energy was slow to settle, probably as electrons drifted into a level that the hole pulls down, so every functional's value may include some or all of that transfer.", "r²SCAN": 293.67, "HSE06": 294.21, "PBEsol": 293.4}]}, {"quantity": "shift from free HCOOH's C bonded to H and 2 O, in eV", "methods_and_checks": ["Plane-wave PAW DFT in VASP 6.6.1, as the difference of total energies with and without a core hole, corrected on a surface for the hole's periodic images. Each functional takes the same structure, which r²SCAN+rVV10 in our DFT code relaxed, mostly from a learned potential's proposal. Each element's binding energies are tied to one measured line, so the functionals' agreement on their size shows little, and it's their changes between members that test them. The runs have a frozen core, and on our test molecules r²SCAN's 2p shifts of Al, Si, P and S were on average 6 to 7% larger than all-electron PySCF's, by up to 0.6 eV, and some metals' were off by as large a share or more. A small shift whose initial- and final-state parts nearly cancel can be off by a larger one. A member with unlike atoms of an element gives the sort that its note names. Unless the quantity names an element, that atom can be of another element from one member to the next, as the one that binds comes first. Outside metals each face has its own zero, its vacuum level, so a change of binding energy between faces includes that of their potentials, and spectra wouldn't show it as it stands. Members can differ in their site and coverage, and their own records have the known errors."], "members": [{"member": "amorphous Al₂O₃ with 7.2 OH per nm²", "note": "1s of C in HCOOH, bonded to H and 2 O; counted from free HCOOH's C bonded to H and 2 O; its own record has a doubt. Its energy was slow to settle, probably as electrons drifted into a level that the hole pulls down, so every functional's value may include some or all of that transfer. Its values, but for PBEsol's, are from a second start, which stops sooner, with less transfer of electrons, and where a transfer is real the first may be the better.", "HSE06": -0.55, "PBEsol": -0.82}, {"member": "amorphous SiO₂ with 4.1 OH per nm²", "note": "1s of C in HCOOH (which has no bond to the surface), bonded to H and 2 O; counted from free HCOOH's C bonded to H and 2 O; its own record has a doubt; its sort is unchecked against measurements. Its energy was slow to settle, probably as electrons drifted into a level that the hole pulls down, so every functional's value may include some or all of that transfer.", "r²SCAN": -0.18, "HSE06": -0.12, "PBEsol": -0.25}, {"member": "amorphous InGaZnO₄ with 6.9 OH per nm²", "note": "1s of C in HCOOH, bonded to H and 2 O; counted from free HCOOH's C bonded to H and 2 O; its own record has a doubt; its sort is unchecked against measurements. Its energy was slow to settle, probably as electrons drifted into a level that the hole pulls down, so every functional's value may include some or all of that transfer. Its values, but for PBEsol's, are from a second start, which stops sooner, with less transfer of electrons, and where a transfer is real the first may be the better.", "HSE06": -1.48, "PBEsol": -1.9}, {"member": "amorphous HfO₂ with 6.7 OH per nm²", "note": "1s of C in HCOOH, bonded to H and 2 O; counted from free HCOOH's C bonded to H and 2 O; its own record has a doubt; its sort is unchecked against measurements. Its energy was slow to settle, probably as electrons drifted into a level that the hole pulls down, so every functional's value may include some or all of that transfer.", "r²SCAN": -2.06, "HSE06": -1.71, "PBEsol": -2.19}]}, {"quantity": "shift from free HCOOH's O bonded to H and C, in eV", "methods_and_checks": ["Plane-wave PAW DFT in VASP 6.6.1, as the difference of total energies with and without a core hole, corrected on a surface for the hole's periodic images. Each functional takes the same structure, which r²SCAN+rVV10 in our DFT code relaxed, mostly from a learned potential's proposal. Each element's binding energies are tied to one measured line, so the functionals' agreement on their size shows little, and it's their changes between members that test them. The runs have a frozen core, and on our test molecules r²SCAN's 2p shifts of Al, Si, P and S were on average 6 to 7% larger than all-electron PySCF's, by up to 0.6 eV, and some metals' were off by as large a share or more. A small shift whose initial- and final-state parts nearly cancel can be off by a larger one. A member with unlike atoms of an element gives the sort that its note names. Unless the quantity names an element, that atom can be of another element from one member to the next, as the one that binds comes first. Outside metals each face has its own zero, its vacuum level, so a change of binding energy between faces includes that of their potentials, and spectra wouldn't show it as it stands. Members can differ in their site and coverage, and their own records have the known errors."], "members": [{"member": "amorphous Al₂O₃ with 7.2 OH per nm²", "note": "1s of O in HCOOH, bonded to H and C; counted from free HCOOH's O bonded to H and C; its own record has a doubt. Its energy was slow to settle, probably as electrons drifted into a level that the hole pulls down, so every functional's value may include some or all of that transfer. Its values, but for PBEsol's, are from a second start, which stops sooner, with less transfer of electrons, and where a transfer is real the first may be the better.", "HSE06": -1.08, "PBEsol": -1.25}, {"member": "amorphous SiO₂ with 4.1 OH per nm²", "note": "1s of O in HCOOH (which has no bond to the surface), bonded to H and C; counted from free HCOOH's O bonded to H and C; its sort is unchecked against measurements", "r²SCAN": -0.69, "HSE06": -0.68, "PBEsol": -0.76}, {"member": "amorphous InGaZnO₄ with 6.9 OH per nm²", "note": "1s of O in HCOOH, bonded to H and C; counted from free HCOOH's O bonded to H and C; its sort is unchecked against measurements", "r²SCAN": -2.51, "HSE06": -2.43, "PBEsol": -2.62}, {"member": "amorphous HfO₂ with 6.7 OH per nm²", "note": "1s of O in HCOOH, bonded to H and C; counted from free HCOOH's O bonded to H and C; its sort is unchecked against measurements", "r²SCAN": -2.45, "HSE06": -2.42, "PBEsol": -2.53}]}, {"quantity": "shift from the substrate's own line, of a surface atom that the species has changed, in eV", "methods_and_checks": ["Plane-wave PAW DFT in VASP 6.6.1, as the difference of total energies with and without a core hole, corrected on a surface for the hole's periodic images. Each functional takes the same structure, which r²SCAN+rVV10 in our DFT code relaxed, mostly from a learned potential's proposal. Each element's binding energies are tied to one measured line, so the functionals' agreement on their size shows little, and it's their changes between members that test them. The runs have a frozen core, and on our test molecules r²SCAN's 2p shifts of Al, Si, P and S were on average 6 to 7% larger than all-electron PySCF's, by up to 0.6 eV, and some metals' were off by as large a share or more. A small shift whose initial- and final-state parts nearly cancel can be off by a larger one. A member with unlike atoms of an element gives the sort that its note names. Unless the quantity names an element, that atom can be of another element from one member to the next, as the one that binds comes first. Outside metals each face has its own zero, its vacuum level, so a change of binding energy between faces includes that of their potentials, and spectra wouldn't show it as it stands. Members can differ in their site and coverage, and their own records have the known errors."], "members": [{"member": "amorphous Al₂O₃ with 7.2 OH per nm²", "note": "2p3/2 of surface Al bonded to 5 O, and to O of the species", "r²SCAN": 0.91, "HSE06": 0.92, "PBEsol": 0.87}, {"member": "amorphous InGaZnO₄ with 6.9 OH per nm²", "note": "2p3/2 of surface Ga bonded to 4 O, and to O of the species; its sort is unchecked against measurements", "r²SCAN": 0.64, "HSE06": 0.67, "PBEsol": 0.63}, {"member": "amorphous HfO₂ with 6.7 OH per nm²", "note": "4f7/2 of surface Hf bonded to 6 O, and to O of the species; its sort is unchecked against measurements", "r²SCAN": 0.4, "HSE06": 0.43, "PBEsol": 0.38}], "agreement": {"margin": 0.1, "all methods": {"on_each_member's_sign": {"agree": 3, "disagree": 0}, "on_each_pair's_order": {"agree": 3, "disagree": 0}}, "HSE06 against r²SCAN": {"on_each_member's_sign": {"agree": 3, "disagree": 0}, "on_each_pair's_order": {"agree": 3, "disagree": 0}, "mean_difference": 0.0233, "mean_absolute_difference_as_percent_of_the_mean_size": 3.6, "mean_absolute_difference_in_changes_between_members_as_percent_of_their_mean_size": 3.9}, "PBEsol against r²SCAN": {"on_each_member's_sign": {"agree": 3, "disagree": 0}, "on_each_pair's_order": {"agree": 3, "disagree": 0}, "mean_difference": -0.0233, "mean_absolute_difference_as_percent_of_the_mean_size": 3.6, "mean_absolute_difference_in_changes_between_members_as_percent_of_their_mean_size": 5.9}}}]}